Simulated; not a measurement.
{"formula": "LaNi2Zn", "space_group": "R-3m", "property": "Bader charges", "method": {"name": "r²SCAN, with Bader's analysis of the density", "program": "our DFT code", "known_error": "In our tests on over 100 crystals, our DFT code's and VASP's mean charges of an element differed by 0.01 e in the median, and by about 0.3 e at most, in perchlorates, where our DFT code's match a calculation with all the electrons."}, "notes": ["A Bader charge is not an oxidation state: in a salt it's usually smaller, and in an alloy it also counts how the atoms share the space.", "Our own script averages the atoms' charges, and gives any maximum of the density on a bond between two like atoms of a non-metal or metalloid to those atoms.", "Electrons between the atoms, as in an electride, count as an atom's unless the density has a maximum there."], "structure": {"cell": {"a": 4.187, "c": 14.201}, "sites": [["La", "3a", 0, 0, 0], ["Ni", "6c", 0, 0, 0.1934], ["Zn", "3b", 0, 0, 0.5]], "relaxed_in": "r²SCAN", "starting_structure": "a calculated one from the Open Quantum Materials Database"}, "values": {"mean_charges_e": {"La": 1.36, "Ni": -0.62, "Zn": -0.12}, "mean_basin_volumes_Å3": {"La": 23.1, "Ni": 16.4, "Zn": 16.0}}, "ground_state": {"method": "r²SCAN", "program": "our DFT code", "energy_above_hull_meV_per_atom": 0, "magnetic_order": "none"}, "run_times": {"this_property": ["Our DFT code, r²SCAN single point with Bader charges (4 atoms, 3,125 k-points): 37 s on 4 vCPUs (AMD EPYC)."]}}